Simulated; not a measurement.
{"formula": "EuSnI4", "space_group": "C2/m", "property": "relaxed structure and formation energy", "method": {"name": "r²SCAN+rVV10", "program": "our DFT code", "known_error": "On layered crystals in our tests, it missed measured formation enthalpies by 0.08 eV per atom and volumes by 1.9% on average. Its competing phases and elements may have used any of our builds. Put on one zero, their energies agreed within 0.13 meV per atom in nine of ten, but about one magnetic run in fifty ended in another state."}, "notes": ["A learned potential took the relaxation's first steps, and DFT finished it. No distortion of lower symmetry was looked for, except any that an order of spins or orbitals brings, so the crystal may be unstable against one.", "The values with spin–orbit coupling rest on a further run, with no atom moved and the spins started along c. All the others leave it out. In our tests on six compounds, our DFT code and VASP differed by 0.01 eV per atom on average in the coupling's effect on the formation energy.", "The hull is built from a list of measured and predicted phases of these elements, in the same method. Most of those were relaxed by a learned potential and then loosely by DFT, which in a few left the potential's cell as it was.", "A label such as I1 counts that element's sites, in the structure's order.", "r²SCAN can make the volume of a compound of divalent Eu 5% too small.", "Its two gaps alone don't show whether spin–orbit coupling has inverted the bands.", "With spin–orbit coupling a gap in r²SCAN+rVV10 is usually too narrow, unless the bands are inverted, so it needn't be nearer the real one than the gap without.", "r²SCAN+rVV10 can choose the wrong magnetic order, or give one to a crystal that really has none."], "caution": "Some of these results are doubtful; see the notes after them.", "values": {"formation_energy_eV_per_atom": -1.184, "energy_above_hull_meV_per_atom": 5, "cohesive_energy_eV_per_atom": 3.13, "band_gap_eV": 0.63, "gap_is_direct": false, "least_direct_gap_eV": 0.67, "density_g_per_cm3": 5.11, "volume_Å3_per_atom": 42.13, "magnetic_order": "ferromagnetic", "kind_of_order_is_decided_in_this_method": false, "net_moment_μB_per_formula_unit": 7.0, "formation_energy_with_spin_orbit_eV_per_atom": -1.163, "band_gap_with_spin_orbit_eV": 0.33, "dimensions_of_bonding": 2, "is_polar": false, "nearest_neighbours_Å": {"Sn–I": 3.18, "Eu–I": 3.22}, "neighbours": {"Eu": "6 I (4 at 3.22 and 2 at 3.24 Å) [EuI₆ octahedron]", "Sn": "6 I (2 at 3.18 and 4 at 3.20 Å) [SnI₆ octahedron]", "I1": "2 Sn at 3.20 Å and 1 Eu at 3.24 Å", "I2": "1 Sn at 3.18 Å and 2 Eu at 3.22 Å"}, "lowest_mixture_of_other_formulas": [{"formula": "EuI2", "space_group": "Pnma", "share_of_atoms": 0.5, "formation_energy_eV_per_atom": -1.856, "structure_is_from": "the Materials Project"}, {"formula": "SnI2", "space_group": "P3m1", "share_of_atoms": 0.5, "formation_energy_eV_per_atom": -0.523, "structure_is_by_analogy": true}], "energy_above_that_mixture_meV_per_atom": 5}, "structure": {"cell": {"a": 16.082, "b": 4.558, "c": 7.95, "beta": 119.82}, "sites": [["Eu", "2a", 0, 0, 0], ["Sn", "2d", 0, 0.5, 0.5], ["I", "4i", 0.1308, 0, 0.4678], ["I", "4i", 0.3693, 0, 0.0404]], "relaxed_in": "r²SCAN+rVV10", "before_relaxation": {"source": "a calculated one from the Open Quantum Materials Database", "space_group": "C2/m", "cell": {"a": 17.236, "b": 4.619, "c": 8.033, "beta": 117.56}, "sites": [["Eu", "2a", 0, 0, 0], ["Sn", "2d", 0, 0.5, 0.5], ["I", "4i", 0.118, 0, 0.4504], ["I", "4i", 0.3824, 0, 0.0516]]}}, "notes_on_the_results": {"notes": ["Another state ties with parallel spins, which are shown by convention.", "Through its 6 I, Eu shares edges with 2 Eu and 4 Sn. Through its 6 I, Sn shares edges with 4 Eu and 2 Sn.", "The strongest bonds, judged by their lengths, form layers, and the shortest contact between those is I–I at 4.23 Å.", "The formation energy is relative to distorted bcc Eu (antiferromagnetic in r²SCAN+rVV10), grey Sn and solid I₂.", "Another structure of this formula, one from Alexandria in space group P2/m, lies 1 meV per atom above the crystal, which counts as a tie, and has nearly the same volume.", "The magnetic order is undecided, since the lowest states are too close to rank with confidence.", "The band gap runs from the top of the valence bands at Γ in the majority spin to the bottom of the conduction bands at the zone-boundary point k = (1, 0, 0) in the other. The least direct gap within one spin lies at the zone-boundary point k = (1, 0, 0). r²SCAN puts europium's filled 4f states too high, so the real gap may be much wider than r²SCAN's. Here k is in the reciprocal axes of the conventional cell."]}, "run_times": {"relaxation_and_ground_state": ["The learned potential PET-OMat, first guess at the structure, which DFT may not use (6 atoms): 10 s on 4 vCPUs (Intel Xeon).", "Our DFT code, r²SCAN+rVV10 single point, 10 runs (spin-polarised): from 11 s (6 atoms, 72 k-points, light settings) to 40 s (6 atoms, 80 k-points, light settings) on 4 vCPUs (Intel Xeon), summing to 3.7 min.", "Our DFT code, r²SCAN+rVV10 single point, 8 runs (spin-polarised): from 5 s (12 atoms, 36 k-points, light settings) to 23 s (12 atoms, 32 k-points, light settings) on 16 vCPUs, summing to 1.8 min.", "Our DFT code, r²SCAN+rVV10 relaxation, 5 runs (spin-polarised): from 9 s (6 atoms, 64 k-points, 7 steps) to 21 s (6 atoms, 200 k-points, 2 steps) on 16 vCPUs, summing to 70 s.", "Our DFT code, r²SCAN+rVV10 single point with band energies, 2 runs (6 atoms, 200 k-points, spin-polarised): 7 s (bands at 16 k-points) and 33 s (bands at 157 k-points) on 16 vCPUs.", "Our DFT code, r²SCAN+rVV10 single point with band energies (6 atoms, 48 k-points, bands at 14 k-points, spin-polarised): 37 s on 4 vCPUs (Intel Xeon).", "Our DFT code, r²SCAN+rVV10+SOC single point with band energies, 2 runs (6 atoms, 48 k-points): 23 s (with a search for the band edges over many further k-points) and 24 s (bands at 14 k-points) on 16 vCPUs (Intel Xeon).", "Together these used 89 vCPU-minutes."]}}